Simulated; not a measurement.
{"formula": "Na2H2S", "space_group": "I4/mmm", "property": "band gap", "method": {"name": "HSE06, without phonons or spin–orbit coupling, but for the values that name the coupling", "program": "dft", "known_error": "In our tests on crystals other than halides to which it gave 4 to 6 eV, HSE06 missed 14 measured band gaps by 0.4 eV on average, nearly always too narrow, and 28 edges of absorption by as much, either way."}, "notes": ["Coordinates of k are in the reciprocal axes of the conventional cell."], "values": {"band_gap_eV": 4.79, "gap_type": "indirect", "valence_top_at": "Γ", "conduction_bottom_at": "zone-boundary point k = (0.5, 0, 0.5)", "least_direct_gap_eV": 4.85, "least_direct_gap_at": "zone-boundary point k = (0.5, 0, 0.5)", "band_gap_with_spin_orbit_eV": 4.77}, "structure": {"cell": {"a": 4.764, "c": 6.423}, "sites": [["Na", "4d", 0, 0.5, 0.25], ["H", "4e", 0, 0, 0.4414], ["S", "2a", 0, 0, 0]], "relaxed_in": "r²SCAN", "starting_structure": "a calculated one from the Alexandria database"}, "ground_state": {"method": "r²SCAN", "program": "dft", "energy_above_hull_meV_per_atom": 39, "band_gap_eV": 4.3, "magnetic_order": "none"}, "notes_on_the_results": {"notes": ["The gap with spin–orbit coupling is HSE06's, less the 0.02 eV that the coupling takes from the gap in r²SCAN on this structure."]}, "run_times": {"this_property": ["HSE06 single point with band energies (5 atoms, 75 k-points, bands at 5 k-points): 7 s on 16 vCPUs (Intel Xeon).", "r²SCAN+SOC single point with band energies (5 atoms, 5×5×5 k-mesh, with a search for the band edges over many further k-points): 5 s on 16 vCPUs (Intel Xeon).", "Together these used 3.2 vCPU-minutes.", "Of these, the runs added for a study of the band edges with spin–orbit coupling (methods run: r²SCAN+SOC) used 80 vCPU-seconds.", "A calculation may also rest on runs that weren't added for it."]}}